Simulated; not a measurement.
{"formula": "La3MgAl", "space_group": "Cmcm", "property": "orbital make-up of the electronic states", "method": {"name": "r²SCAN, with Löwdin's projections of the states", "program": "our DFT code", "known_error": "In our tests on 61 crystals, our DFT code and VASP agreed within 0.05 eV on a centre and 1 point on a share nine times in ten, but another choice of orbitals often changes a share by 10 to 60% of itself, and typically moves a centre by 0.1 eV, or by 0.3 for an early metal's d and 0.7 for a metal's p."}, "notes": ["Our DFT code projects the states on free atoms' orbitals, made orthogonal by Löwdin's method, and our own script averages over energy, so counts and shares are approximate.", "A shell's centre is the mean energy of the middle 80% of its filled states, over all its element's atoms, and its marks are the means around their 10% and 90% points. Its count includes its share of the bonds, so a formally empty shell has one too.", "Energies are from the Fermi level, and states are counted down to −12 eV, or −17 for La 5d and Al 3p. A shell may have gaps between its marks, so its centre is a mean and needn't be a level. Weight in a distant band can pull a mark far out, and the centre too.", "Densities of states are of both spins, and are converged to about 5%, except beside narrow peaks and in dips. Those at the Fermi level are averaged over about 0.1 eV, so beside a steep edge they take in its tail.", "The rest of the states lies in shells that aren't named, such as most elements' outer s, or in no orbital, as between the atoms. Most metals' empty p shells aren't projected on, so their neighbours' counts and shares take in part of that weight.", "The d shell of La is wide enough to take in part of the neighbours' states, so its weight in the filled states and at the Fermi level can be too high.", "The f shell of La is empty in the free atom, so its count is mixed in from other states, and its weight in the filled states and at the Fermi level depends much on the projection.", "The remaining notes are on the crystal's structure and ground state.", "r²SCAN can give a metal moments that are too large, or that the real one lacks, and can choose the wrong order."], "caution": "The crystal's structure or ground state is in some doubt; see the notes after the results.", "structure": {"cell": {"a": 5.561, "b": 20.211, "c": 5.555}, "sites": [["La", "4c", 0, 0.0631, 0.25], ["La", "4c", 0, 0.2495, 0.25], ["La", "4c", 0, 0.4359, 0.25], ["Mg", "4c", 0, 0.6567, 0.25], ["Al", "4c", 0, 0.8425, 0.25]], "relaxed_in": "r²SCAN", "starting_structure": "a calculated one from the Alexandria database"}, "values": {"filled_shells": {"La 5d": {"electrons_per_atom": 2.4, "centre_eV": -1.23, "lower_mark_eV": -3.4, "upper_mark_eV": -0.2}, "La 4f": {"electrons_per_atom": 0.1, "centre_eV": -0.74, "lower_mark_eV": -2.0, "upper_mark_eV": -0.1}, "Al 3p": {"electrons_per_atom": 2.2, "centre_eV": -1.36, "lower_mark_eV": -2.8, "upper_mark_eV": -0.4}}, "states_at_the_fermi_level_per_eV_per_atom": 0.68, "mean_states_per_eV_per_atom_in_ranges_from_the_fermi_level": {"−1.5 to 0 eV": 0.98, "−0.3 to 0 eV": 0.91, "0 to 0.3 eV": 0.63, "0 to 1.5 eV": 1.22}, "shares_at_the_fermi_level_percent": {"La 5d": 67, "Al 3p": 10, "La 4f": 8, "the rest": 15}, "states_at_the_fermi_level_per_eV_per_atom_of_its_element": {"La 5d": 0.76, "La 4f": 0.092, "Al 3p": 0.34}}, "ground_state": {"method": "r²SCAN", "program": "our DFT code", "energy_above_hull_meV_per_atom": 36, "magnetic_order": "antiferromagnetic", "kind_of_order_is_decided_in_this_method": false}, "notes_on_the_results": {"notes": ["Within 1.5 eV of the Fermi level the density of states, per eV and atom and averaged over about 0.1 eV, is highest (2.14) at +1.45 eV. Within 1.5 eV of the Fermi level it is lowest (0.62) at +0.15 eV.", "The remaining notes are on the crystal's structure and ground state.", "The magnetic order is undecided, since the lowest states are too close to rank with confidence.", "In its magnetic order, a distortion shifts atoms by up to 0.01 Å, which is averaged out in the structure that is given."]}, "run_times": {"this_property": ["Our DFT code, r²SCAN single point with density of states (20 atoms, 100 k-points, 567-point k-mesh for the density of states, spin-polarised): 5.5 min on 16 vCPUs (AMD EPYC)."]}}